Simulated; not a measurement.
{"formula": "CaHfWO6", "space_group": "P-31c", "property": "refractive index and optical absorption", "method": {"name": "r²SCAN by independent particles, moved to HSE06's gap, without excitons, local fields, phonons or spin–orbit coupling", "program": "dft", "known_error": "In our tests on 54 crystals with direct gaps over 1.2 eV, it missed the refractive index measured below the gap by 3% on average, while Abbe numbers were about a quarter too high, and absorption near the edge was often only half the measured."}, "notes": ["If p, d or f levels of W form a band edge, spin–orbit coupling mixes them, which can shrink the spread between polarisations.", "The onsets share the error of HSE06's gap. In our tests on 35 oxides of early transition metals to which it gave over 4 eV, HSE06's gap was always wider than the measured one, mostly an edge of absorption, by 1.0 eV on average.", "The remaining notes are on the crystal's structure and ground state.", "In a wide-gap oxide of Ti, V, Nb, Ta, Mo or W, the gap in r²SCAN is typically 0 to 15% below the measured edge of absorption, by our tests."], "caution": "Some of these results are doubtful; see the notes after them.", "values": {"refractive_index_at_long_wavelengths": 2.03, "electronic_permittivity": 4.14, "refractive_index_at_589_nm": 2.08, "refractive_index_at_589_nm_by_polarisation": {"across c": 2.13, "along c": 1.99}, "birefringence_at_long_wavelengths": 0.13, "birefringence_at_589_nm": 0.141, "abbe_number": 28, "onset_of_direct_absorption_at_1_per_μm_eV": 5.04, "onset_above_band_gap_eV": 0.05, "onset_of_direct_absorption_at_10_per_μm_eV": 5.17, "direct_absorption_at_589_nm_per_μm": 0, "efficiency_of_an_ideal_solar_cell_0.5_μm_thick_by_direct_absorption_percent": 0.0}, "structure": {"cell": {"a": 5.313, "c": 9.839}, "sites": [["Ca", "2b", 0, 0, 0], ["Hf", "2c", "1/3", "2/3", 0.25], ["W", "2d", "2/3", "1/3", 0.25], ["O", "12i", 0.0215, 0.3786, 0.6412]], "relaxed_in": "r²SCAN", "starting_structure": "a calculated one from the Alexandria database"}, "ground_state": {"method": "r²SCAN", "program": "dft", "energy_above_hull_meV_per_atom": 106, "magnetic_order": "none"}, "notes_on_the_results": {"notes": ["Every transition is moved up by 1.08 eV, which makes the least direct gap 5.03 eV, as in HSE06. The band gap in HSE06 is 4.99 eV, and without phonons nothing is absorbed between the two.", "The transition across r²SCAN's least direct gap, at Γ, is allowed: its Kane energy 2|p|²/m is 1.46 eV, as a mean over polarisations (2.2 across c and 0.00 along c). That is summed over the 2 transitions within about 0.03 eV of the lowest.", "Some polarisation reaches 1 per μm at 5.03 eV, and at 5.12 eV all of them do, a spread of 0.09 eV. By axis, it is first reached at 5.03 eV across c and 5.12 eV along c.", "Up to 12 eV, the mean ε₂, smoothed, has peaks of 6.9 at 6.0 eV, 4.2 at 8.2 eV and 4.3 at 9.7 eV.", "Spin–orbit coupling, which is left out, narrows the least direct gap by 0.11 eV, and may move the onsets by as much."]}, "run_times": {"this_property": ["HSE06 single point (18 atoms, 32 k-points): 16 s on 16 vCPUs (AMD EPYC).", "r²SCAN single point with independent-particle optics, 2 runs (18 atoms, 75 k-points): 15 s (1 k-point for the optics, 61 empty bands) and 3.2 min (83 empty bands) on 4 vCPUs (AMD EPYC).", "Together these used 18 vCPU-minutes."]}}